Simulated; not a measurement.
{"formula": "MgCdS2", "space_group": "P4/mmm", "property": "refractive index and optical absorption", "method": {"name": "r²SCAN by independent particles, moved to HSE06's gap, without excitons, local fields, phonons or spin–orbit coupling", "program": "dft", "known_error": "In our tests on 54 crystals with direct gaps over 1.2 eV, it missed the refractive index measured below the gap by 3% on average, while Abbe numbers were about a quarter too high, and absorption near the edge was often only half the measured."}, "notes": ["The onsets share the error of HSE06's gap. In our tests on 150 semiconductors to which it gave 1 to 4 eV, HSE06 missed the measured gap by 0.3 eV on average, and was up to about 1 eV too narrow in ionic ones."], "caution": "The crystal's structure or ground state is in some doubt; see the notes after the results.", "values": {"refractive_index_at_long_wavelengths": 2.47, "electronic_permittivity": 6.11, "refractive_index_at_589_nm": 2.61, "refractive_index_at_589_nm_by_polarisation": {"across c": 2.61, "along c": 2.62}, "birefringence_at_long_wavelengths": 0.003, "birefringence_at_589_nm": 0.006, "abbe_number": null, "onset_of_direct_absorption_at_1_per_μm_eV": 2.57, "onset_above_band_gap_eV": 1.34, "onset_of_direct_absorption_at_10_per_μm_eV": 4.05, "direct_absorption_at_589_nm_per_μm": 0, "efficiency_of_an_ideal_solar_cell_0.5_μm_thick_by_direct_absorption_percent": 3.9}, "structure": {"cell": {"a": 3.782, "c": 5.355}, "sites": [["Mg", "1a", 0, 0, 0], ["Cd", "1d", 0.5, 0.5, 0.5], ["S", "1b", 0, 0, 0.5], ["S", "1c", 0.5, 0.5, 0]], "relaxed_in": "r²SCAN", "starting_structure": "a calculated one from the Materials Project"}, "ground_state": {"method": "r²SCAN", "program": "dft", "energy_above_hull_meV_per_atom": 69, "magnetic_order": "none"}, "notes_on_the_results": {"notes": ["Every transition is moved up by 0.46 eV, which makes the least direct gap 2.49 eV, as in HSE06. The band gap in HSE06 is 1.23 eV, and without phonons nothing is absorbed between the two.", "The transition across r²SCAN's least direct gap, at Γ, is allowed: its Kane energy 2|p|²/m is 3.41 eV, as a mean over polarisations (3.4 across c and 3.5 along c). That is summed over the 3 transitions within about 0.03 eV of the lowest.", "Up to 9 eV, the mean ε₂, smoothed by 0.1 eV, has peaks of 12 at 5.6 eV and 8.8 at 8.3 eV.", "The mean index rises by 0.1465 from 656 to 486 nm, for an Abbe number of 11.0, which doesn't count, since the crystal absorbs at or near those wavelengths.", "Sunlight (AM1.5G) offers 38.6 mA/cm² above the band gap of 1.23 eV, of which a film 500 nm thick on a mirror, with no reflection at its front, absorbs 4.9 by direct transitions. With only the radiative loss of a perfect absorber with that gap, a film's efficiency would be 3.9%. With so indirect a gap a real film also absorbs with a phonon's help, as silicon does, and could be far more efficient.", "The remaining notes are on the crystal's structure and ground state.", "Another structure of this formula, one built by analogy in space group P-4m2, lies 51 meV per atom below the crystal.", "At its size, the gap in r²SCAN is typically 20 to 40% too narrow, by our tests, and can be under half the real one."]}, "run_times": {"this_property": ["HSE06 single point with band energies (4 atoms, 245 k-points, bands at 4 k-points): 18 s on 16 vCPUs (Intel Xeon).", "r²SCAN single point with independent-particle optics (4 atoms, 216 k-points, 37 bands, k·p interpolation between the k-points): 21 s on 4 vCPUs (Intel Xeon).", "r²SCAN single point with independent-particle optics (4 atoms, 216 k-points, 1 k-point for the optics, 8 empty bands): 7 s on 4 vCPUs (Intel Xeon).", "Together these used 6.7 vCPU-minutes."]}}